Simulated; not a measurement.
{"formula": "(NO2)RuF6", "space_group": "Cmmm", "property": "electric field gradients and quadrupole couplings", "method": {"name": "r²SCAN+rVV10", "program": "dft", "known_error": "In our tests on 74 crystals, none a known magnet or with a U, 83 quadrupole couplings lay typically 10% from the measured ones, but small ones can be far off, and in four salts with nearly degenerate d orbitals Fe's Mössbauer splittings were mostly 1.6 to 3 times too large."}, "notes": ["The gradients are for atoms at rest. Vzz is the tensor's principal value of largest size. A coupling is the size of eQVzz/h, for the isotope's tabulated quadrupole moment Q (Stone, IAEA, INDC(NDS)-0833, 2021). A site's number counts its element's sites in the structure's order.", "The gradients are those of the magnetic state, whose order, uneven filling of the orbitals or slight distortion can give a site a gradient or an asymmetry that the structure's symmetry forbids. Where it makes a site's atoms differ, the largest is given. An NQR line leaves out the hyperfine field of that order, which would split it.", "The remaining notes are on the crystal's structure and ground state.", "Without a U, the gap in r²SCAN+rVV10 of a compound with moments on an open d shell can be several times too narrow.", "r²SCAN+rVV10 can choose the wrong magnetic order, or give one to a crystal that really has none."], "caution": "The crystal's structure or ground state is in some doubt; see the notes after the results.", "values": {"sites": {"Ru": {"Vzz_1e21_V_per_m2": -2.57, "asymmetry": 0.34, "isotope": "101Ru", "quadrupole_coupling_size_MHz": 28.6, "highest_NQR_line_MHz": 8.39}, "N": {"Vzz_1e21_V_per_m2": 0.38, "asymmetry": 0.61, "Vzz_axis": "along b", "isotope": "14N", "quadrupole_coupling_size_MHz": 0.19, "highest_NQR_line_MHz": 0.171}, "O": {"Vzz_1e21_V_per_m2": 12.9, "asymmetry": 0.01, "isotope": "17O", "quadrupole_coupling_size_MHz": 7.96, "highest_NQR_line_MHz": 2.39}, "F1": {"Vzz_1e21_V_per_m2": 13.3, "asymmetry": 0.06}, "F2": {"Vzz_1e21_V_per_m2": 14.4, "asymmetry": 0.01}}}, "structure": {"cell": {"a": 6.665, "b": 6.817, "c": 5.479}, "sites": [["Ru", "2a", 0, 0, 0], ["N", "2c", 0.5, 0, 0.5], ["O", "4h", 0.3327, 0, 0.5], ["F", "4g", 0.279, 0, 0], ["F", "8n", 0, 0.1909, 0.2449]], "relaxed_in": "r²SCAN+rVV10", "starting_structure": "a guess, made by putting other elements into another crystal's structure, and relaxing or resizing it with learned potentials"}, "ground_state": {"method": "r²SCAN+rVV10", "program": "dft", "energy_above_hull_meV_per_atom": 0, "magnetic_order": "antiferromagnetic"}, "notes_on_the_results": {"notes": ["By Löwdin's projections, N's p orbital along the axis of Vzz holds 1.05 electrons, and the two across it 1.02 each on average. These counts move charge from anions to cations, so they compare only between sites with like neighbours, and to about 0.03 electron. In our tests an imbalance of under 0.2 electron followed the gradient poorly.", "The remaining notes are on the crystal's structure and ground state.", "The ground state leaves out spin–orbit coupling, which is strong on Ru, and can change or remove the moments, and with them the order and any gap."]}, "run_times": {"this_property": ["r²SCAN+rVV10 single point with electric field gradients (20 atoms, 144 k-points, spin-polarised): 14 s on 16 vCPUs (Intel Xeon).", "r²SCAN+rVV10 single point (20 atoms, 144 k-points, spin-polarised): 16 s on 16 vCPUs (Intel Xeon).", "Together these used 8.0 vCPU-minutes."]}}